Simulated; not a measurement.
{"formula": "GdTl3", "space_group": "Pm-3m", "property": "plasma frequency and Fermi velocity", "method": {"name": "r²SCAN", "program": "The DFT code and BoltzTraP2 26.3.1", "known_error": "In our tests on 28 metals, its plasma frequencies missed the measured ones by 13% in the median and were mostly too high, most of all in the magnets Fe and FeSn, at 1.7 and 2.6 times the measured."}, "notes": ["BoltzTraP2 interpolated the bands from 1540 irreducible k-points. The sums over the Fermi surface are at 300 K, without spin–orbit coupling. The plasma frequency is Drude's, unscreened. All electrons are taken to have one mean free path λ, which isn't calculated. Correlations that make electrons heavier are left out.", "These are the figures of the magnetic order that is given, and can change much with that order.", "The remaining notes are on the crystal's structure and ground state.", "r²SCAN can choose the wrong magnetic order in a metal."], "structure": {"cell": {"a": 4.749}, "sites": [["Gd", "1a", 0, 0, 0], ["Tl", "3c", 0, 0.5, 0.5]], "relaxed_in": "r²SCAN", "starting_structure": "a measured one from the Crystallography Open Database"}, "values": {"plasma_frequency_eV": 5.47, "rms_fermi_velocity_1e5_m_per_s": 7.62, "resistivity_times_mean_free_path_1e-16_ohm_m2": 13.8}, "ground_state": {"method": "r²SCAN", "program": "dft", "energy_above_hull_meV_per_atom": 0, "magnetic_order": "antiferromagnetic"}, "run_times": {"this_property": ["r²SCAN single point with band energies, 10 runs (8 atoms, 432 k-points, spin-polarised): from 11 s (bands at 48 k-points) to 48 s (bands at 770 k-points) on 16 vCPUs (AMD EPYC), summing to 4.0 min.", "BoltzTraP2, band interpolation and Boltzmann transport, 5 runs (8 atoms): from 12 s (12 bands, 48 irreducible k-points) to 30 s (12 bands, 1,540 irreducible k-points) on 4 vCPUs (Intel Xeon), summing to 96 s.", "Together these used 70 vCPU-minutes."]}}